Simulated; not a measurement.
{"formula": "FeWO4", "space_group": "P2/c", "property": "a calculation that gave no result", "of": {"calculation": "the electrons' response", "settings": {"functional": "hse06"}}, "method": {"name": "the electrons' response in HSE06, for the crystal as relaxed in r²SCAN+U (U = 2.5 eV on Fe and 3 eV on W)", "program": "dft"}, "notes": ["The remaining notes are on the crystal's structure and ground state.", "In our tests on oxides, the gap in r²SCAN with a U missed measured ones by 0.5 eV on average, and was about as often too wide as too narrow.", "r²SCAN+U can choose the wrong magnetic order, or give one to a crystal that really has none."], "caution": "The crystal's structure or ground state is in some doubt; see the notes after the results.", "structure": {"cell": {"a": 4.763, "b": 5.686, "c": 4.995, "beta": 90.15}, "sites": [["Fe", "2e", 0, 0.1718, 0.25], ["W", "2f", 0.5, 0.6799, 0.25], ["O", "4g", 0.2456, 0.1247, 0.6069], ["O", "4g", 0.2888, 0.3911, 0.0652]], "relaxed_in": "r²SCAN+U (U = 2.5 eV on Fe and 3 eV on W)", "starting_structure": "a measured one from the Crystallography Open Database"}, "ground_state": {"method": "r²SCAN+U", "program": "dft", "energy_above_hull_meV_per_atom": 0, "magnetic_order": "antiferromagnetic"}, "notes_on_the_results": {"notes": ["The hybrid's run starts from a semilocal one with whole bands filled, and that did not reach self-consistency, as can happen where it has no gap.", "The remaining notes are on the crystal's structure and ground state.", "The lowest calculated mixture of competing phases rests on the fitted energy of Fe, with which that metal's compounds are usually off by 0.1 eV for each of its atoms, and seldom by over 0.3. Alloys and other metal-rich compounds of Fe are left out in r²SCAN+U, and one of them might lower the mixture."]}, "run_times": {"this_calculation": ["HSE06 single point (24 atoms, 18 k-points, spin-polarised): 4.6 min on 16 vCPUs (AMD EPYC).", "HSE06 DFPT permittivity and Born charges with their ground state, stopped by an error (24 atoms, 18 k-points, spin-polarised): 12 min on 32 vCPUs (AMD EPYC).", "HSE06 DFPT permittivity and Born charges with their ground state, with its SCF unconverged (24 atoms, 18 k-points, spin-polarised): 2.0 min on 32 vCPUs (AMD EPYC).", "Together these used 8.8 vCPU-hours."]}}